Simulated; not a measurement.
{"formula": "Am7O12", "space_group": "R-3", "property": "Bader charges", "method": {"name": "r²SCAN, with Bader's analysis of the density", "program": "our DFT code", "known_error": "In our tests on over 100 crystals, our DFT code's and VASP's mean charges of an element differed by 0.01 e in the median, and by about 0.3 e at most, in perchlorates, where our DFT code's match a calculation with all the electrons."}, "notes": ["Sites are numbered by element in the order of the structure's list, and are given only where an element's atoms differ by 0.05 e or more.", "A Bader charge is not an oxidation state: in a salt it's usually smaller, and in an alloy it also counts how the atoms share the space.", "Our own script averages the atoms' charges, and gives any maximum of the density on a bond between two like atoms of a non-metal or metalloid to those atoms.", "Electrons between the atoms, as in an electride, count as an atom's unless the density has a maximum there.", "The values leave out spin–orbit coupling.", "The remaining notes are on the crystal's structure and ground state.", "Nearly all the compounds of Am from which the hull is built are copies of like elements' compounds, so a missing competing phase is likelier than usual.", "A partly filled 5f shell has several states in r²SCAN, and a calculation can end in one that is up to 0.1 eV per atom above the lowest, with another gap and another ranking of the magnetic orders. In our tests against measurement, r²SCAN bound trivalent americium too weakly, by about 0.8 eV for each Am atom, and tetravalent by 0.4. So it can make americium divalent where it really isn't.", "r²SCAN can give a metal moments that are too large, or that the real one lacks, and can choose the wrong order."], "caution": "The crystal's structure or ground state is in some doubt; see the notes after the results.", "structure": {"cell": {"a": 10.171, "c": 9.513}, "sites": [["Am", "3a", 0, 0, 0], ["Am", "18f", 0.0472, 0.2562, 0.6544], ["O", "18f", 0.0326, 0.2234, 0.3993], ["O", "18f", 0.0416, 0.2119, 0.8933]], "relaxed_in": "r²SCAN", "starting_structure": "a guess, made by putting other elements into another crystal's structure, with its cell estimated from like compounds, by learned potentials and a fit to DFT's volumes"}, "values": {"mean_charges_e": {"Am": 2.18, "O": -1.27}, "charges_of_unlike_sites_e": {"Am1": 2.26, "Am2": 2.17}, "mean_basin_volumes_Å3": {"Am": 17.1, "O": 13.7}}, "ground_state": {"method": "r²SCAN", "program": "our DFT code", "energy_above_hull_meV_per_atom": 0, "magnetic_order": "ferromagnetic"}, "notes_on_the_results": {"notes": ["The remaining notes are on the crystal's structure and ground state.", "The ground state's moments on americium are the spins alone, without the orbital moments that spin–orbit coupling brings. The real moments on americium, and their order, may be quite different, or they may vanish.", "r²SCAN puts the filled 5f levels of americium too high and the empty ones too low, which can close a gap, and then makes its magnetic order unreliable. Such salts are usually insulators, so the real crystal may well have a gap.", "Spin–orbit coupling takes the ground state's density of states at the Fermi level from 0.39 to 0.55 per eV per atom. So large a change may come from a sharp peak, and is then unreliable."]}, "run_times": {"this_property": ["Our DFT code, r²SCAN single point with Bader charges (19 atoms, 325 k-points, spin-polarised): 77 s on 16 vCPUs (Intel Xeon)."]}}